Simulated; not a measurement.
{"formula": "LiMoS2", "space_group": "P-1", "property": "band gap under pressure", "method": {"name": "r²SCAN, from cells of slightly less and more volume with the shape and atoms relaxed, at 0 K", "program": "dft", "known_error": "In our tests of r²SCAN on nine mostly stiff crystals without moments, the gap's dE/d ln V was on average 1.0 eV from the measured one and its dE/dP 7 meV per GPa, though a soft crystal's error per GPa can be many times that."}, "notes": ["The remaining notes are on the crystal's structure and ground state.", "The gap in r²SCAN is typically 20 to 30% too narrow, by our tests."], "caution": "Some of these results are doubtful; see the notes after them.", "values": {"gap_slope_with_pressure_meV_per_GPa": null, "gap_slope_with_log_volume_eV": null, "least_direct_gap_slope_with_log_volume_eV": -1.13, "hydrostatic_bulk_modulus_GPa": 83.1}, "structure": {"cell": {"a": 6.261, "b": 6.646, "c": 6.774, "alpha": 61.05, "beta": 89.86, "gamma": 89.76}, "sites": [["Li", "2i", 0.0093, 0.4816, 0.2904], ["Li", "2i", 0.0209, 0.9903, 0.2596], ["Mo", "2i", 0.4965, 0.942, 0.808], ["Mo", "2i", 0.4999, 0.508, 0.7911], ["S", "2i", 0.2272, 0.6558, 0.931], ["S", "2i", 0.2545, 0.1817, 0.8958], ["S", "2i", 0.2804, 0.1535, 0.4294], ["S", "2i", 0.3, 0.678, 0.4091]], "relaxed_in": "r²SCAN", "starting_structure": "a calculated one from the Materials Project"}, "ground_state": {"method": "r²SCAN", "program": "dft", "energy_above_hull_meV_per_atom": 12, "band_gap_eV": 1.17, "magnetic_order": "none"}, "notes_on_the_results": {"notes": ["With 2% less and more volume (steps of 0.02 in ln V), and the shape and atoms relaxed, the pressure changes by +1.75 and −1.57 GPa, which is a bulk modulus of 83.1 GPa. Each 1% of volume changes a by 0.54%, b by 0.22% and c by 0.24%, and the angles too.", "The r²SCAN gap changes by −3 meV when squeezed and by −12 meV when stretched. Those make no single slope, as the bottom of the conduction bands moves to another k-point when stretched. The squeezed side alone gives a dE/d ln V of 0.13 eV and the stretched side −0.60, and neither counts as a result.", "The least direct gap changes by +22 meV when squeezed and by −23 meV when stretched, so its dE/d ln V is −1.13 eV and its dE/dP is 13.6 meV per GPa."]}, "run_times": {"this_property": ["r²SCAN relaxation in a fixed cell, 9 runs (16 atoms, 180 k-points): from 16 s (3 steps) to 62 s (7 steps) on 16 vCPUs (AMD EPYC), summing to 5.0 min.", "r²SCAN single point with band energies, 3 runs (16 atoms, 48 k-points): from 8 s (bands at 78 k-points) to 13 s (bands at 108 k-points) on 16 vCPUs (AMD EPYC), summing to 33 s.", "Together these used 88 vCPU-minutes."]}}